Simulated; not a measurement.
{"formula": "Sr4YIn5", "space_group": "P4/mmm", "property": "plasma frequency and Fermi velocity", "method": {"name": "r²SCAN", "program": "The DFT code and BoltzTraP2 26.3.1", "known_error": "In our tests on 28 metals, its plasma frequencies missed the measured ones by 13% in the median and were mostly too high, most of all in the magnets Fe and FeSn, at 1.7 and 2.6 times the measured."}, "notes": ["BoltzTraP2 interpolated the bands from 180 irreducible k-points. The sums over the Fermi surface are at 300 K, without spin–orbit coupling. The plasma frequency is Drude's, unscreened. All electrons are taken to have one mean free path λ, which isn't calculated. Correlations that make electrons heavier are left out."], "structure": {"cell": {"a": 3.973, "c": 20.177}, "sites": [["Sr", "2g", 0, 0, 0.1907], ["Sr", "2g", 0, 0, 0.397], ["Y", "1a", 0, 0, 0], ["In", "1d", 0.5, 0.5, 0.5], ["In", "2h", 0.5, 0.5, 0.0833], ["In", "2h", 0.5, 0.5, 0.2946]], "relaxed_in": "r²SCAN", "starting_structure": "a calculated one from the Alexandria database"}, "values": {"plasma_frequency_eV": 4.49, "rms_fermi_velocity_1e5_m_per_s": 7.12, "resistivity_times_mean_free_path_1e-16_ohm_m2": 18.4, "lowest_plasma_frequency_eV": 3.55, "highest_plasma_frequency_eV": 4.9, "resistivity_times_mean_free_path_along_best_axis_1e-16_ohm_m2": 15.9, "resistivity_times_mean_free_path_along_worst_axis_1e-16_ohm_m2": 27.2}, "ground_state": {"method": "r²SCAN", "program": "dft", "energy_above_hull_meV_per_atom": 24, "magnetic_order": "none"}, "notes_on_the_results": {"notes": ["The plasma frequency is 4.90 eV in the ab plane and 3.55 along c, with a root mean square of 4.49. On their own k-mesh, these sums have 0.48 states per eV and atom at the Fermi level.", "The resistivity times λ is 15.9 × 10⁻¹⁶ Ω m² in the ab plane and 27.2 along c, with a harmonic mean of 18.4."]}, "run_times": {"this_property": ["r²SCAN single point with band energies (10 atoms, 144 k-points, bands at 44 k-points): 21 s on 4 vCPUs (AMD EPYC).", "r²SCAN single point with band energies, 4 runs (10 atoms, 144 k-points): from 9 s (bands at 180 k-points) to 19 s (bands at 320 k-points) on 16 vCPUs (AMD EPYC), summing to 55 s.", "BoltzTraP2, band interpolation and Boltzmann transport, 3 runs (10 atoms): from 6 s (10 bands, 180 irreducible k-points) to 8 s (11 bands, 84 irreducible k-points) on 4 vCPUs (AMD EPYC), summing to 22 s.", "Together these used 18 vCPU-minutes."]}}